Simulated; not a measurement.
{"title": "Condensation, on hydroxylated α-Al₂O₃(0001), with 15.3 bridging OH per nm²: first YCp₃ binds at O–H and loses Cp as CpH; then H₂O replaces the grafted group's Cp with OH, releasing CpH (twice); and in this step the grafted group loses OH as H₂O to another O–H", "sort": "condensation", "process": "Steps of this sort occur in a film's cross-linking during atomic layer deposition. These molecules and this surface are one of many combinations that were calculated for comparison, and need not be a working process.", "equation": "O–H* + O–Y(OH)₂* → (O)₂Y(OH)* + H₂O", "notation": "A star marks what is bound to the surface. The atoms before a grafted atom count the surface's hydrogens that its ligands have taken, and it may be bonded to more. Cp is cyclopentadienyl.", "surface": "hydroxylated α-Al₂O₃(0001), with 15.3 bridging OH per nm², carrying the product of O–H* + YCp₃ → O–Y(C₅H₅)₂* + CpH, and then of O–Y(C₅H₅)₂* + H₂O → O–Y(C₅H₅)(OH)* + CpH, and then of O–Y(C₅H₅)(OH)* + H₂O → O–Y(OH)₂* + CpH. Its Y atom is bonded to one O and two OH of the face's own", "molecules": ["YCp₃, tris(cyclopentadienyl)yttrium", "H₂O, water"], "series": [{"series": "on several surfaces: first YCp₃ binds at X–H and loses Cp as CpH; then H₂O replaces the grafted group's Cp with OH, releasing CpH (twice); and in this step the grafted group loses OH as H₂O to another X–H", "what_changes": "the surface", "here": "hydroxylated α-Al₂O₃(0001), with 15.3 bridging OH per nm²"}, {"series": "on hydroxylated α-Al₂O₃(0001), with 15.3 bridging OH per nm²: first M(C₅H₅)₃ binds at O–H and loses Cp as CpH; then H₂O replaces the grafted group's Cp with OH, releasing CpH (twice); and in this step the grafted group loses OH as H₂O to another O–H", "what_changes": "the central atom M", "here": "Y"}], "method": {"slab": "The slab was cut from the bulk crystal, with 4 Al–O₃–Al layers, of which the lowest is held. Each outer Al was replaced by three H. Its back is bare and relaxed. The cell has r²SCAN+rVV10's own lattice constants. For this record DFT relaxed all but the 35 held atoms of the slab's 158 (Al₄₉YH₂₂O₈₆), in a periodic cell of 12.58 by 12.58 Å at 120° (1.37 nm²) that is 22.5 Å high. Any DFT that went into making the slab beforehand, as for its lattice constants, was done in our DFT code, another plane-wave PAW code.", "dft": "Plane-wave PAW DFT in VASP 6.6.1, with a cutoff of 500 eV, the Γ point alone, Gaussian smearing of 0.01 eV and a dipole correction. Each gas is one molecule in a box, at the same cutoff. The PAW datasets are VASP's Al, H_GW, O_GW_new and Y_sv, whose projectors are applied in real space on slabs. Structures were converged on r²SCAN+rVV10's own forces, to 0.03 eV/Å unless a doubt says otherwise, by our optimiser, in which a learned potential only chooses the next point. Each energy is then a single point from a fresh start, with its total moment held at a whole number. Where a closed shell on a slab had orbitals that polarise easily, or a narrow gap, a start with opposed moments was tried too, and a triplet if that won, if the gap was narrow or, in r²SCAN+rVV10, if one atom had filled and empty levels close together. A molecule with a small gap was tried at other total moments. Other methods began from r²SCAN+rVV10's moments, and on a slab kept an open shell's total. The lowest state is given, and that search can miss a lower one. The values in HSE06-D3(BJ), rev-vdW-DF2 and RPBE are such single points on r²SCAN+rVV10's structures, and not those methods' own minima or saddles. RPBE has no dispersion term, so can put a state that dispersion binds, as it does a large adsorbed molecule, far too high. Short launches in RPBE start each run, seed its spins, and print the charges of r²SCAN+rVV10's orbitals, which they then hold still. Their energies and forces, of which VASP can warn, aren't used.", "search": "Paths were searched with the potential PET-MAD (PET-MAD-S 1.6, learned from r²SCAN without spin), with D3(BJ) added. From 20 choices of reacting atoms it relaxed 213 poses with the bonds half made, tried to climb from 32 of them to saddles, and drove the bonds from 20 other starts, and found 37 paths, repeats included. The choices were of these sorts: at an OH bonded to two Al and one Y, with that group's own hydrogen; at an OH bonded to two Al, with that group's own hydrogen; at an OH bonded to two Al and one Y, with the proton of a neighbour, an OH bonded to two Al; at an OH bonded to two Al and one Y, with the proton of a neighbour, an OH bonded to two Al and one Y; at an OH bonded to two Al, with the proton of a neighbour, an OH bonded to two Al. A second learned potential made 166 further searches for saddles. 8 of the lowest paths were then tried in DFT. The record gives one that runs downhill from the gas if there is one, and otherwise the lowest, preferring those without side reactions. Each saddle has a negative curvature in DFT, and was followed down on both sides. A lower path, or another reaction altogether, may exist.", "zero_point_terms": "They are harmonic, from the vibrations of 12 atoms at and around the reacting bonds, with all the others held. Each is for r²SCAN+rVV10's own states, and needn't suit a method whose value is between others. DFT's are from central differences of 0.03 Å, which soften the turning of an X–H, so that a free H₂'s or HF's reads up to about 200i cm⁻¹. "}, "known_errors": ["This sort of step hasn't been checked against measurements. Where 17 of our saddles' energies from the gas were set against experiments, mostly for small molecules on silicon and metals, r²SCAN+rVV10 was off by 0.38 eV on average (70% of their mean size), and too low in 16. On the same structures the error was 0.30 eV (55%) in rev-vdW-DF2, 0.28 eV (51%) in RPBE. These checks, and any counts of repeated searches, are from calculations in our DFT code, another code. On our DFT code's structures for 81 cases, VASP's barriers and energies differed from that code's by a mean 0.016 eV in r²SCAN+rVV10 (1.4% of their mean size), by 0.009 eV or less in HSE06-D3(BJ) and RPBE (under 1%), and by 0.031 eV in rev-vdW-DF2 (3%). In the 38 quickest of 64 cases that were repeated whole, r²SCAN+rVV10's values differed by a median 0.013 eV (1%). But three of those searches ended with another path or site, and had values up to fourfold, or 1.5 eV, apart.", "In 97 random steps of this kind, searched with one potential, a second search with twice the tries found a path more than 0.1 eV lower, or one with no barrier, in 16, where barriers averaged 0.9 eV. Three slower ones hadn't ended, and neither search can find a mechanism that wasn't among its routes.", "In our DFT code, a finer k-mesh moved barriers and reaction energies by under 0.01 eV on average (under 1%), and by 0.17 eV at most.", "Energies are electronic ones, extrapolated to no smearing, with no zero-point, thermal or entropy terms and no spin–orbit coupling. They hold for this slab and coverage, and the slab's size wasn't varied for this case."], "reacting_bonds": {"site_and_mechanism": "at an OH bonded to two Al and one Y, with that group's own hydrogen", "bonds_to_form": ["H135–O156"], "bonds_to_break": ["O114–H135"], "bonds_free_to_break_or_stay": ["Y152–O156"]}, "outcome": "One saddle was found on the path. The path's largest rise is from the surface before the step to the products apart.", "values": [{"quantity": "barrier", "definition": "The energy of the saddle less that of the surface before the step. The path itself starts 0.04 eV above the latter, and no barrier between those two was calculated.", "eV": {"r²SCAN+rVV10": 0.63, "HSE06-D3(BJ)": 0.64, "rev-vdW-DF2": 0.62, "RPBE": 0.67}, "agreement": "The slab's 3 methods with dispersion span 0.02 eV, or 3% of r²SCAN+rVV10's value.", "zero_point_term_to_add_eV": {"r²SCAN+rVV10": -0.06}}, {"quantity": "reverse barrier", "definition": "The energy of the saddle less that of the path's end.", "eV": {"r²SCAN+rVV10": 0.02, "HSE06-D3(BJ)": 0.03, "rev-vdW-DF2": 0.01, "RPBE": 0.04}, "agreement": "The slab's 3 methods with dispersion span 0.02 eV.", "zero_point_term_to_add_eV": {"r²SCAN+rVV10": -0.08}}, {"quantity": "largest rise", "definition": "Each method's own largest rise from one state to a later one, between the reactants and the products, among the states that it calculated. In r²SCAN+rVV10 it's from the surface before the step to the products apart.", "eV": {"r²SCAN+rVV10": 1.63, "HSE06-D3(BJ)": 1.51, "rev-vdW-DF2": 1.49, "RPBE": 0.98}, "agreement": "The slab's 3 methods with dispersion span 0.14 eV, or 9% of r²SCAN+rVV10's value.", "zero_point_term_to_add_eV": {"r²SCAN+rVV10": -0.08}}, {"quantity": "reaction energy", "definition": "The energy of the products apart less that of the surface before the step. It's negative where the step releases energy. The surface after was relaxed from this path's end, and may not be in its lowest form.", "eV": {"r²SCAN+rVV10": 1.63, "HSE06-D3(BJ)": 1.51, "rev-vdW-DF2": 1.49, "RPBE": 0.98}, "agreement": "The slab's 3 methods with dispersion agree on the sign, and span 0.14 eV, or 9% of r²SCAN+rVV10's value. RPBE, without dispersion, has the same sign as r²SCAN+rVV10.", "zero_point_term_to_add_eV": {"r²SCAN+rVV10": -0.08}}, {"quantity": "reaction energy to the lowest product found", "definition": "The same equation's energy, to the lowest product of a separate search over sites and conformers, which a learned potential proposed and DFT relaxed. No path to that product was calculated. This case's series take this value. Its route or site, before it relaxed: with the Y set on two O of the face's, in a search over the places beside its anchor. In it O114 is bonded to H135, Al110 and Al100; O128 is bonded to H148, Al109 and Al100; O132 is bonded to Al106, Al104 and Y152; Y152 is bonded to O132, O121, O156, O113 and O118.", "eV": {"r²SCAN+rVV10": 1.19, "HSE06-D3(BJ)": 1.07, "rev-vdW-DF2": 1.17, "RPBE": 0.81}, "agreement": "The slab's 3 methods with dispersion agree on the sign, and span 0.12 eV, or 10% of r²SCAN+rVV10's value. RPBE, without dispersion, has the same sign as r²SCAN+rVV10."}, {"quantity": "reaction energy before anything leaves", "definition": "The energy of the path's end less that of the surface before the step.", "eV": {"r²SCAN+rVV10": 0.61, "HSE06-D3(BJ)": 0.61, "rev-vdW-DF2": 0.6, "RPBE": 0.63}, "agreement": "The slab's 3 methods with dispersion agree on the sign, and span 0.01 eV, or 2% of r²SCAN+rVV10's value. RPBE, without dispersion, has the same sign as r²SCAN+rVV10.", "zero_point_term_to_add_eV": {"r²SCAN+rVV10": 0.02}}, {"quantity": "desorption energy of what leaves", "definition": "The energy of the products apart less that of the path's end. It includes the surface's relaxation afterwards, and no barrier to it was searched for.", "eV": {"r²SCAN+rVV10": 1.02, "HSE06-D3(BJ)": 0.91, "rev-vdW-DF2": 0.89, "RPBE": 0.35}, "agreement": "The slab's 3 methods with dispersion agree on the sign, and span 0.13 eV, or 13% of r²SCAN+rVV10's value. RPBE, without dispersion, has the same sign as r²SCAN+rVV10.", "zero_point_term_to_add_eV": {"r²SCAN+rVV10": -0.1}}], "rate_constants": {"about": "log₁₀ of rates in s⁻¹ over one saddle at one site, by harmonic transition-state theory. Each takes its method's energies, and r²SCAN+rVV10's quantum vibrations of the atoms that the zero-point terms cover, with those under 50 cm⁻¹ raised to that. The spread is that of the methods with dispersion. It isn't the whole error, since tunnelling, other paths, anharmonic motion and the other atoms' entropy are left out. None is given where a barrier is too low for the theory, or from a molecule that the method binds by under 3kT. They haven't been checked against measurements, and aren't rates of growth or etching.", "tables": [{"of": "From the surface before the step over the saddle. The products lie above this saddle, so the whole step can be far slower.", "rates": [{"celsius": 100, "log10_per_second": {"r²SCAN+rVV10": 4.9, "HSE06-D3(BJ)": 4.8, "rev-vdW-DF2": 5.0, "RPBE": 4.3}, "spread_in_decades": 0.2}, {"celsius": 200, "log10_per_second": {"r²SCAN+rVV10": 6.5, "HSE06-D3(BJ)": 6.4, "rev-vdW-DF2": 6.6, "RPBE": 6.0}, "spread_in_decades": 0.2}, {"celsius": 300, "log10_per_second": {"r²SCAN+rVV10": 7.5, "HSE06-D3(BJ)": 7.5, "rev-vdW-DF2": 7.6, "RPBE": 7.1}, "spread_in_decades": 0.1}, {"celsius": 400, "log10_per_second": {"r²SCAN+rVV10": 8.3, "HSE06-D3(BJ)": 8.2, "rev-vdW-DF2": 8.3, "RPBE": 7.9}, "spread_in_decades": 0.1}]}]}, "notes": ["HSE06-D3(BJ)'s exact exchange is on VASP's coarser grid (PRECFOCK = Fast). "], "states": {"about": "All of these are r²SCAN+rVV10's, unless a key names another method. An atom's number is its place in the cell, and a bonded neighbour is any atom within about 1.3 times the sum of the covalent radii, which at a saddle can be a mere contact. Energies count from the surface before the step, with any arriving gas far away. An imaginary wavenumber is from DFT's curvature along a direction that the optimiser's model gave, so its size is roughly a lower limit. Stiff vibrations are the harmonic ones above 1300 cm⁻¹, of the atoms around the reacting bonds alone. A slab's gap and edges are those of the whole thin slab at its k-points, surface states and underside included, so they aren't the material's own. Where a molecule has no bound empty level, its LUMO is a state of its box. The dipole is the whole cell's, and is positive where its positive end is on top. Bader's charges are from VASP's smooth valence density, in basins that critic2 found, and in tests lay up to 0.23 e from those of our DFT code (about 6% of Si's, and 10% of H's). ", "in_order": [{"state": "the surface before the step", "is": "a minimum", "energy_eV": 0.0, "lengths_Å": {"H135–O156": 2.93, "O114–H135": 0.98, "Y152–O156": 2.13}, "stiff_vibrations_per_cm": [3468, 3481, 3885, 3901], "bonded_neighbours_Å": {"O114": "H135 0.98, Al110 1.84, Al100 2.04, Y152 2.41", "H135": "O114 0.98", "Y152": "O121 2.07, O153 2.10, O156 2.13, O128 2.38, O114 2.41", "O156": "H158 0.96, Y152 2.13"}, "bader_charges_e": {"O114": -1.52, "H135": 0.68, "Y152": 2.25, "O156": -1.38}, "gap_eV": {"r²SCAN+rVV10": 4.67, "HSE06-D3(BJ)": 5.43}, "band_edges_from_the_vacuum_eV": {"r²SCAN+rVV10": {"highest_filled": -5.56, "lowest_empty": -0.89}, "HSE06-D3(BJ)": {"highest_filled": -6.37, "lowest_empty": -0.95}}, "dipole_e_Å": 0.78}, {"state": "the path's start", "is": "a minimum", "energy_eV": 0.04, "lengths_Å": {"H135–O156": 3.24, "O114–H135": 0.97, "Y152–O156": 2.06}}, {"state": "the saddle", "is": "a saddle", "energy_eV": 0.63, "lengths_Å": {"H135–O156": 1.13, "O114–H135": 1.34, "Y152–O156": 2.33}, "angles_deg": {"O114–H135–O156": 154, "Y152–O156–H135": 73}, "imaginary_wavenumber_per_cm": 322, "stiff_vibrations_per_cm": [1556, 1737, 3447, 3742, 3916], "bonded_neighbours_Å": {"O114": "Al110 1.78, Al100 1.92, Y152 2.34", "H135": "O156 1.13, Y152 2.28", "Y152": "O153 2.07, O121 2.08, O128 2.25, O156 2.33, O114 2.34, H135 2.28", "O156": "H158 0.97, H135 1.13, Y152 2.33"}, "bader_charges_e": {"O114": -1.54, "H135": 0.64, "Y152": 2.25, "O156": -1.34}, "gap_eV": {"r²SCAN+rVV10": 4.72, "HSE06-D3(BJ)": 5.49}, "dipole_e_Å": 0.61}, {"state": "the path's end", "is": "a minimum", "energy_eV": 0.61, "lengths_Å": {"H135–O156": 1.02, "O114–H135": 1.65, "Y152–O156": 2.4}, "stiff_vibrations_per_cm": [1686, 2854, 3455, 3646, 3915], "bonded_neighbours_Å": {"O114": "Al110 1.77, Al100 1.91, Y152 2.25", "H135": "O156 1.02, Y152 2.38", "Y152": "O153 2.07, O121 2.08, O114 2.25, O128 2.26, O156 2.40, H135 2.38", "O156": "H158 0.97, H135 1.02, Y152 2.40"}, "bader_charges_e": {"O114": -1.56, "H135": 0.67, "Y152": 2.24, "O156": -1.34}, "gap_eV": {"r²SCAN+rVV10": 4.65, "HSE06-D3(BJ)": 5.46}, "dipole_e_Å": 0.6}, {"state": "the surface after the step", "is": "a minimum", "stiff_vibrations_per_cm": [3453, 3926], "bonded_neighbours_Å": {"O114": "Al110 1.77, Al100 1.92, Y152 2.09", "Y152": "O153 2.08, O121 2.08, O114 2.09, O128 2.28"}, "bader_charges_e": {"O114": -1.54, "Y152": 2.23}, "gap_eV": {"r²SCAN+rVV10": 4.62, "HSE06-D3(BJ)": 5.44}, "band_edges_from_the_vacuum_eV": {"r²SCAN+rVV10": {"highest_filled": -5.7, "lowest_empty": -1.08}, "HSE06-D3(BJ)": {"highest_filled": -6.47, "lowest_empty": -1.03}}, "dipole_e_Å": 0.67}, {"state": "the leaving gas", "is": "a molecule of H₂O", "lengths_Å": {"H135–O156": 0.96}, "stiff_vibrations_per_cm": [1636, 3783, 3886], "bonded_neighbours_Å": {"H135": "O156 0.96", "O156": "H135 0.96, H158 0.96"}, "bader_charges_e": {"H135": 0.63, "O156": -1.25}, "homo_lumo_gap_eV": {"r²SCAN+rVV10": 7.2, "HSE06-D3(BJ)": 7.96}}]}, "structures": {"about": "Positions in Å of the reacting groups and the atoms that hold them, with the vacuum along +z. The slab is periodic in its plane, so two bonded atoms may be printed a cell apart. The minima and saddles are r²SCAN+rVV10's.", "the path's start": "Al100 1.75 5.17 11.33; Al110 2.73 7.79 11.71; O114 1.66 6.69 12.71; O121 0.63 4.31 12.59; O128 3.22 4.69 12.61; H135 0.87 7.23 12.84; Y152 1.68 4.83 14.35; O153 2.47 2.98 15.09; O156 0.83 5.98 15.83; H158 0.45 6.50 16.53", "the saddle": "Al100 1.74 5.21 11.35; Al110 2.67 7.75 11.76; O114 1.64 6.61 12.66; O121 0.63 4.24 12.59; O128 3.28 4.63 12.67; H135 0.93 6.97 13.73; Y152 1.70 4.89 14.25; O153 2.12 3.58 15.79; O156 0.51 6.82 14.77; H158 -0.44 6.71 14.61", "the path's end": "Al100 1.75 5.21 11.35; Al110 2.66 7.75 11.77; O114 1.63 6.61 12.66; O121 0.62 4.23 12.60; O128 3.27 4.63 12.67; H135 0.74 7.16 13.93; Y152 1.67 4.99 14.23; O153 2.20 3.85 15.88; O156 0.33 6.89 14.82; H158 -0.58 6.68 14.53"}, "run_times": ["search for the lowest product with the learned potential PET-MAD and D3(BJ), 4 runs (158 to 185 atoms): 364 to 1,029 s each on 16 vCPUs (AMD EPYC).", "first guesses at the step's saddles with the learned potential PET-MAD and D3(BJ), 4 runs (158 to 185 atoms): 567 to 1,117 s each on 16 vCPUs (AMD EPYC, Intel Xeon).", "relaxations with a learned potential, and not DFT, 4 runs (155 to 174 atoms): 27 to 56 s each on one shared H100.", "checks of the proposed structures with the learned potential PET-MAD and D3(BJ), 5 runs (158 to 185 atoms): 40 to 144 s each on 8 vCPUs (AMD EPYC, Intel Xeon).", "r²SCAN+rVV10 relaxation in VASP, with the learned potential PET-MAD choosing the steps, 24 runs (154 to 174 atoms): 353 to 1,344 s each on 32 vCPUs (AMD EPYC, Intel Xeon).", "r²SCAN+rVV10 single point in VASP, after a rough start in RPBE, 27 runs (154 to 174 atoms): 266 to 1,305 s each on 32 vCPUs (AMD EPYC, Intel Xeon).", "r²SCAN+rVV10 relaxation of a molecule in VASP, with the learned potential PET-MAD choosing the steps, 5 runs (3 to 31 atoms): 92 to 1,856 s each on 8 vCPUs (AMD EPYC, Intel Xeon).", "r²SCAN+rVV10 single point of a molecule in VASP, after a rough start in RPBE, 3 runs (3 to 31 atoms): 86 to 793 s each on 8 vCPUs (Intel Xeon).", "relaxations with the learned potential PET-MAD and D3(BJ), 4 runs (155 to 174 atoms): 140 to 337 s each on 16 vCPUs (AMD EPYC, Intel Xeon).", "search for the step's paths with the learned potential PET-MAD and D3(BJ) (158 atoms): 5,173 s on 16 vCPUs (AMD EPYC).", "searches for saddles and their ends with a learned potential, and not DFT, 3 runs (158 atoms): 26 to 153 s each on one shared H100.", "turning groups about their bonds, with no energies: 5 s on 4 vCPUs (AMD EPYC).", "r²SCAN+rVV10 search for saddles and their ends in VASP, with the learned potential PET-MAD choosing the steps (158 atoms): 10,591 s on 32 vCPUs (Intel Xeon).", "rev-vdW-DF2 single point in VASP, after a rough start in RPBE, 5 runs (155 to 158 atoms): 217 to 640 s each on 16 vCPUs (AMD EPYC, Intel Xeon).", "RPBE single point in VASP, after a rough start in RPBE, 5 runs (155 to 158 atoms): 165 to 526 s each on 16 vCPUs (AMD EPYC, Intel Xeon).", "HSE06-D3(BJ) single point in VASP, after a rough start in RPBE, 5 runs (155 to 158 atoms): 562 to 876 s each on 32 vCPUs (AMD EPYC, Intel Xeon).", "rev-vdW-DF2 single point of a molecule in VASP, after a rough start in RPBE (3 atoms): 44 s on 8 vCPUs (AMD EPYC).", "RPBE single point of a molecule in VASP, after a rough start in RPBE (3 atoms): 16 s on 8 vCPUs (Intel Xeon).", "HSE06-D3(BJ) single point of a molecule in VASP, after a rough start in RPBE (3 atoms): 29 s on 8 vCPUs (Intel Xeon).", "r²SCAN+rVV10 force constants by finite differences in VASP, 4 runs (155 to 158 atoms): 4,163 to 8,942 s each on 32 vCPUs (AMD EPYC, Intel Xeon).", "r²SCAN+rVV10 force constants by finite differences in VASP (3 atoms): 482 s on 8 vCPUs (AMD EPYC)."]}